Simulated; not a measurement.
{"formula": "Nb3Cl8", "space_group": "P-3m1", "property": "a calculation that gave no result", "of": {"calculation": "magnetocrystalline anisotropy", "settings": {"functional": "r2SCAN", "self-consistent": false}}, "method": {"name": "magnetocrystalline anisotropy, for the crystal as relaxed in r²SCAN+rVV10", "program": "dft"}, "notes": ["The remaining notes are on the crystal's structure and ground state.", "r²SCAN+rVV10 can choose the wrong magnetic order, or give one to a crystal that really has none."], "caution": "The crystal's structure or ground state is in some doubt; see the notes after the results.", "structure": {"cell": {"a": 6.74, "c": 12.266}, "sites": [["Nb", "6i", 0.4714, 0.5286, 0.2465], ["Cl", "2d", "1/3", "2/3", 0.0971], ["Cl", "2d", "1/3", "2/3", 0.6437], ["Cl", "6i", 0.1643, 0.8357, 0.8636], ["Cl", "6i", 0.168, 0.832, 0.3804]], "relaxed_in": "r²SCAN+rVV10", "starting_structure": "a calculated one from the Materials Project"}, "ground_state": {"method": "r²SCAN+rVV10", "program": "dft", "energy_above_hull_meV_per_atom": 0, "magnetic_order": "antiferromagnetic", "kind_of_order_is_decided_in_this_method": false}, "notes_on_the_results": {"notes": ["The anisotropy is not settled, since the spins' response to spin–orbit coupling could not be solved in second variation. Self-consistent runs, which don't need that response, weren't made.", "The remaining notes are on the crystal's structure and ground state.", "The magnetic order is undecided, since the lowest states are too close to rank with confidence.", "The gap depends on the order: in r²SCAN+rVV10 and on the same k-points, another state, with a net moment of 1.0 μB per formula unit, has a gap that is 0.12 eV narrower.", "In r²SCAN+rVV10, a gap as narrow as this crystal's is often half the real one, or less."]}, "run_times": {"this_calculation": ["r²SCAN single point with force-theorem magnetic anisotropy, stopped by an error (22 atoms, 36 k-points, spin-polarised): 63 s on 16 vCPUs (AMD EPYC).", "r²SCAN single point (22 atoms, 36 k-points, spin-polarised): 71 s on 4 vCPUs (AMD EPYC).", "pymatgen, Ewald sums of magnetic dipoles: 1 s on 4 vCPUs (AMD EPYC).", "Together these used 22 vCPU-minutes."]}}